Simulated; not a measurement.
{"formula": "Ti3NbIn2C2", "space_group": "P3m1", "property": "electric field gradients and quadrupole couplings", "method": {"name": "r²SCAN", "program": "dft", "known_error": "In our tests on 74 crystals, 83 quadrupole couplings of various elements lay typically 10% from the measured ones, and within 25% four times in five, though small ones can be far off."}, "notes": ["The gradients are for atoms at rest. Vzz is the tensor's principal value of largest size. A coupling is the size of eQVzz/h, for the isotope's tabulated quadrupole moment Q (Stone, IAEA, INDC(NDS)-0833, 2021). A site's number counts its element's sites in the structure's order.", "Spin–orbit coupling is left out, which can move the gradients at and beside In. In our tests it moved some heavy elements' by next to nothing, and Bi's in Bi₂Se₃ by over half."], "caution": "Some of these results are doubtful; see the notes after them.", "structure": {"cell": {"a": 3.13, "c": 14.293}, "sites": [["Ti", "1a", 0, 0, 0], ["Ti", "1a", 0, 0, 0.3391], ["Ti", "1b", "1/3", "2/3", 0.495], ["Nb", "1b", "1/3", "2/3", 0.8351], ["In", "1a", 0, 0, 0.6635], ["In", "1b", "1/3", "2/3", 0.1699], ["C", "1c", "2/3", "1/3", 0.4169], ["C", "1c", "2/3", "1/3", 0.9236]], "relaxed_in": "r²SCAN", "starting_structure": "a calculated one, made by putting other elements into a structure from the Materials Project or the Crystallography Open Database and relaxing it with the learned potential PET-OMat"}, "values": {"sites": {"Ti1": {"Vzz_1e21_V_per_m2": 1.93, "asymmetry": 0.0, "isotope": "49Ti", "quadrupole_coupling_size_MHz": 11.5, "highest_NQR_line_MHz": 2.47}, "Ti2": {"Vzz_1e21_V_per_m2": 2.8, "asymmetry": 0.0, "isotope": "49Ti", "quadrupole_coupling_size_MHz": 16.7, "highest_NQR_line_MHz": 3.58}, "Ti3": {"Vzz_1e21_V_per_m2": 2.94, "asymmetry": 0.0, "isotope": "49Ti", "quadrupole_coupling_size_MHz": 17.6, "highest_NQR_line_MHz": 3.76}, "Nb": {"Vzz_1e21_V_per_m2": 3.29, "asymmetry": 0.0, "isotope": "93Nb", "quadrupole_coupling_size_MHz": 25.5, "highest_NQR_line_MHz": 4.25}, "In1": {"Vzz_1e21_V_per_m2": -22.5, "asymmetry": 0.0, "Vzz_axis": "along c", "isotope": "115In", "quadrupole_coupling_size_MHz": 421, "highest_NQR_line_MHz": 70.1}, "In2": {"Vzz_1e21_V_per_m2": -23.8, "asymmetry": 0.0, "Vzz_axis": "along c", "isotope": "115In", "quadrupole_coupling_size_MHz": 444, "highest_NQR_line_MHz": 74.0}, "C1": {"Vzz_1e21_V_per_m2": 0.22, "asymmetry": 0.0}, "C2": {"Vzz_1e21_V_per_m2": 0.17, "asymmetry": 0.0}}}, "ground_state": {"method": "r²SCAN", "program": "dft", "energy_above_hull_meV_per_atom": 0, "magnetic_order": "none"}, "notes_on_the_results": {"notes": ["By Löwdin's projections, In1's p orbital along the axis of Vzz holds 1.04 electrons, and the two across it 0.65 each on average; In2's p orbital along the axis of Vzz holds 1.08 electrons, and the two across it 0.66 each on average. These counts move charge from anions to cations, so they compare only between sites with like neighbours, and to about 0.03 electron. In our tests such counts followed large changes of a gradient, but not always those of about 10%.", "At Ti1, Ti2, Ti3, Nb, C1 and C2, a coarser mesh of k-points may change the gradient by up to a quarter, or by 0.04 × 10²¹ V/m² where it is small."]}, "run_times": {"this_property": ["r²SCAN single point with electric field gradients, 2 runs (8 atoms): 13 s (2,000 k-points) and 28 s (3,528 k-points) on 16 vCPUs (AMD EPYC).", "r²SCAN single point (8 atoms, 972 k-points): 28 s on 4 vCPUs (AMD EPYC).", "Together these used 13 vCPU-minutes."]}}